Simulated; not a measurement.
{"material": "amorphous P₀.₈Ta₀.₂O₂.₅ on GaN", "family": "amorphous insulators on GaN and silicon carbide", "design": {"channel": "GaN", "host": "P", "guest": "Ta", "share": 0.2, "nitrogen": 0}, "what": "one periodic stack of amorphous P₀.₈Ta₀.₂O₂.₅ and GaN(0001), with two interfaces", "formula": "Ga120Ta6H18N120O84P24", "method": "Quenched from the melt with the learned potential PET-MAD, and partly relaxed in r²SCAN with the channel's inner planes held. The barriers use this stack's line-up, HSE06 edges for the channel, and dielectric-dependent PBE0 edges for the vibrating glass. The channel is two mirrored halves, whose backs are capped with hydrogen and face each other across a gap.", "check_against_measurements": {"summary": "Barriers for holes were compared with 18 photoemission values from three groups, mostly of simple oxides on GaN. A change of insulator within one group's values was 0.63 eV off, against 1.03 eV for predicting no change, but among the metal oxides alone it was hardly better than predicting no change. Barriers for electrons failed the same check (1.6 eV off, no better than no change), and oxynitrides, the interface's own dipole and the other properties are unchecked.", "properties": {"barrier for holes": {"bar": "missed, with an error in a change of 0.63 eV, where 0.5 was allowed and predicting no change gives 1.03", "least_change_taken_as_resolved": "0.65 eV"}}, "failed": {"barrier for electrons": "an error in a change of 1.63 eV, against a bar of 0.50 and 1.60 for predicting no change"}}, "known_limit": "Against 12 measured cases on GaN and SiC, ten of this method's conduction edges were within about 0.8 eV, as often high as low. MgO's was about 3 eV too low, and that of an oxide of Al and Ti 1.5 eV too high. So a change in the barrier for electrons between insulators was no better than predicting none.", "caveats": ["By our own rule, a cell is partly crystallised if its cations' strongest Bragg peak is over half a perfect crystal's. Glassy ones have 0.15 to 0.4 of it, and some lie between.", "The hybrid's gaps of these glasses can miss those of real films by about 2 eV either way. Silica's is 9.9 eV against a measured 8.9 (Afanas'ev and Stesmans, 2000), and MgO's barriers on GaN are 2.3 eV for holes and 0.1 for electrons, against a measured 1.2 and 2.8 (Supardan and colleagues, 2019)."], "quench_ps": 13.8, "partly_crystallised": false, "strongest_bragg_peak_of_the_cations": 0.236, "barriers_ev": {"electrons": 3.488, "holes": 0.725}, "r2scan_gap_at_one_k_point_ev": 1.561, "largest_force_left_ev_angstrom": 0.15, "structure_from_learned_potential": {"lattice_angstrom": [[9.567, 5.524, 0.0], [-9.567, 5.524, 0.0], [0.0, 0.0, 48.335]], "sites_fractional": [["Ga", 0.9984, 0.4979, 0.5799], ["Ga", 0.1605, 0.8308, 0.5766], ["Ga", 0.9969, 0.996, 0.5812], ["Ga", 0.1492, 0.3234, 0.5799], ["Ga", 0.3266, 0.6652, 0.5753], ["Ga", 0.3351, 0.1671, 0.581], ["Ga", 0.4858, 0.498, 0.581], ["Ga", 0.662, 0.8304, 0.5843], ["Ga", 0.4935, 0.9965, 0.5778], ["Ga", 0.6581, 0.3373, 0.5798], ["Ga", 0.8302, 0.6657, 0.5805], ["Ga", 0.82, 0.1652, 0.5818], ["N", 0.1591, 0.6641, 0.5651], ["N", 0.3283, 0.9985, 0.5663], ["N", 0.1639, 0.1634, 0.5687], ["N", 0.3181, 0.4908, 0.5661], ["N", 0.501, 0.8313, 0.5666], ["N", 0.4918, 0.3372, 0.5663], ["N", 0.6595, 0.6638, 0.5695], ["N", 0.828, 0.9991, 0.5702], ["N", 0.6581, 0.169, 0.5667], ["N", 0.8314, 0.4999, 0.568], ["N", 0.9923, 0.8317, 0.5653], ["N", 0.9862, 0.3266, 0.5663], ["Ga", 0.1649, 0.6659, 0.5254], ["Ga", 0.3331, 0.0005, 0.5261], ["Ga", 0.1667, 0.1661, 0.5274], ["Ga", 0.3316, 0.4975, 0.5262], ["Ga", 0.5019, 0.8337, 0.5263], ["Ga", 0.4988, 0.334, 0.5265], ["Ga", 0.6656, 0.6666, 0.5278], ["Ga", 0.8324, 0.9998, 0.5281], ["Ga", 0.6666, 0.1679, 0.5266], ["Ga", 0.8334, 0.5002, 0.5271], ["Ga", 0.9984, 0.8332, 0.5259], ["Ga", 0.998, 0.3324, 0.5264], ["N", 0.0, 0.5, 0.5135], ["N", 0.1667, 0.8333, 0.5135], ["N", 0.0, 0.0, 0.5135], ["N", 0.1667, 0.3333, 0.5135], ["N", 0.3333, 0.6667, 0.5135], ["N", 0.3333, 0.1667, 0.5135], ["N", 0.5, 0.5, 0.5135], ["N", 0.6667, 0.8333, 0.5135], ["N", 0.5, 0.0, 0.5135], ["N", 0.6667, 0.3333, 0.5135], ["N", 0.8333, 0.6667, 0.5135], ["N", 0.8333, 0.1667, 0.5135], ["Ga", 0.0, 0.5, 0.473], ["Ga", 0.1667, 0.8333, 0.473], ["Ga", 0.0, 0.0, 0.473], ["Ga", 0.1667, 0.3333, 0.473], ["Ga", 0.3333, 0.6667, 0.473], ["Ga", 0.3333, 0.1667, 0.473], ["Ga", 0.5, 0.5, 0.473], ["Ga", 0.6667, 0.8333, 0.473], ["Ga", 0.5, 0.0, 0.473], ["Ga", 0.6667, 0.3333, 0.473], ["Ga", 0.8333, 0.6667, 0.473], ["Ga", 0.8333, 0.1667, 0.473], ["N", 0.1667, 0.6667, 0.4598], ["N", 0.3333, 1.0, 0.4598], ["N", 0.1667, 0.1667, 0.4598], ["N", 0.3333, 0.5, 0.4598], ["N", 0.5, 0.8333, 0.4598], ["N", 0.5, 0.3333, 0.4598], ["N", 0.6667, 0.6667, 0.4598], ["N", 0.8333, 1.0, 0.4598], ["N", 0.6667, 0.1667, 0.4598], ["N", 0.8333, 0.5, 0.4598], ["N", 0.0, 0.8333, 0.4598], ["N", 1.0, 0.3333, 0.4598], ["Ga", 0.1667, 0.6667, 0.4193], ["Ga", 0.3333, 1.0, 0.4193], ["Ga", 0.1667, 0.1667, 0.4193], ["Ga", 0.3333, 0.5, 0.4193], ["Ga", 0.5, 0.8333, 0.4193], ["Ga", 0.5, 0.3333, 0.4193], ["Ga", 0.6667, 0.6667, 0.4193], ["Ga", 0.8333, 1.0, 0.4193], ["Ga", 0.6667, 0.1667, 0.4193], ["Ga", 0.8333, 0.5, 0.4193], ["Ga", 0.0, 0.8333, 0.4193], ["Ga", 1.0, 0.3333, 0.4193], ["N", 0.0, 0.5, 0.406], ["N", 0.1667, 0.8333, 0.406], ["N", 0.0, 0.0, 0.406], ["N", 0.1667, 0.3333, 0.406], ["N", 0.3333, 0.6667, 0.406], ["N", 0.3333, 0.1667, 0.406], ["N", 0.5, 0.5, 0.406], ["N", 0.6667, 0.8333, 0.406], ["N", 0.5, 0.0, 0.406], ["N", 0.6667, 0.3333, 0.406], ["N", 0.8333, 0.6667, 0.406], ["N", 0.8333, 0.1667, 0.406], ["Ga", 0.0, 0.5, 0.3656], ["Ga", 0.1667, 0.8333, 0.3656], ["Ga", 0.0, 0.0, 0.3656], ["Ga", 0.1667, 0.3333, 0.3656], ["Ga", 0.3333, 0.6667, 0.3656], ["Ga", 0.3333, 0.1667, 0.3656], ["Ga", 0.5, 0.5, 0.3656], ["Ga", 0.6667, 0.8333, 0.3656], ["Ga", 0.5, 0.0, 0.3656], ["Ga", 0.6667, 0.3333, 0.3656], ["Ga", 0.8333, 0.6667, 0.3656], ["Ga", 0.8333, 0.1667, 0.3656], ["N", 0.1667, 0.6667, 0.3523], ["N", 0.3333, 1.0, 0.3523], ["N", 0.1667, 0.1667, 0.3523], ["N", 0.3333, 0.5, 0.3523], ["N", 0.5, 0.8333, 0.3523], ["N", 0.5, 0.3333, 0.3523], ["N", 0.6667, 0.6667, 0.3523], ["N", 0.8333, 1.0, 0.3523], ["N", 0.6667, 0.1667, 0.3523], ["N", 0.8333, 0.5, 0.3523], ["N", 0.0, 0.8333, 0.3523], ["N", 1.0, 0.3333, 0.3523], ["H", 0.3333, 1.0, 0.3312], ["H", 0.1667, 0.1667, 0.3312], ["H", 0.3333, 0.5, 0.3312], ["H", 0.5, 0.8333, 0.3312], ["H", 0.6667, 0.6667, 0.3312], ["H", 0.6667, 0.1667, 0.3312], ["H", 0.8333, 0.5, 0.3312], ["H", 0.0, 0.8333, 0.3312], ["H", 1.0, 0.3333, 0.3312], ["Ga", 0.0047, 0.5013, 0.0009], ["Ga", 0.1691, 0.8298, 0.9996], ["Ga", 0.003, 0.0044, 0.999], ["Ga", 0.1697, 0.3354, 0.0024], ["Ga", 0.3333, 0.6664, 0.0016], ["Ga", 0.3374, 0.1666, 0.9999], ["Ga", 0.5034, 0.5017, 0.0014], ["Ga", 0.6686, 0.8316, 0.0007], ["Ga", 0.5022, 0.0005, 0.0005], ["Ga", 0.6683, 0.3333, 0.0006], ["Ga", 0.8323, 0.6673, 0.9994], ["Ga", 0.8375, 0.169, 0.0003], ["N", 0.1677, 0.6669, 0.0152], ["N", 0.3334, 0.9977, 0.0132], ["N", 0.1718, 0.1666, 0.0135], ["N", 0.3367, 0.5013, 0.0138], ["N", 0.5025, 0.8344, 0.0128], ["N", 0.5018, 0.3342, 0.0136], ["N", 0.6693, 0.6674, 0.0149], ["N", 0.8344, 0.9996, 0.013], ["N", 0.6707, 0.167, 0.0135], ["N", 0.8352, 0.5013, 0.0121], ["N", 0.0021, 0.8353, 0.0111], ["N", 0.0015, 0.335, 0.0145], ["Ga", 0.1666, 0.6669, 0.0545], ["Ga", 0.333, 0.9993, 0.0535], ["Ga", 0.1676, 0.1661, 0.0537], ["Ga", 0.3339, 0.5003, 0.0541], ["Ga", 0.5006, 0.8338, 0.0536], ["Ga", 0.5, 0.3333, 0.0538], ["Ga", 0.6673, 0.6669, 0.0543], ["Ga", 0.8336, 1.0, 0.0535], ["Ga", 0.6676, 0.1667, 0.0538], ["Ga", 0.8337, 0.5004, 0.0533], ["Ga", 0.0004, 0.8338, 0.0528], ["Ga", 0.9998, 0.3337, 0.0542], ["N", 0.0, 0.5, 0.067], ["N", 0.1667, 0.8333, 0.067], ["N", 0.0, 0.0, 0.067], ["N", 0.1667, 0.3333, 0.067], ["N", 0.3333, 0.6667, 0.067], ["N", 0.3333, 0.1667, 0.067], ["N", 0.5, 0.5, 0.067], ["N", 0.6667, 0.8333, 0.067], ["N", 0.5, 0.0, 0.067], ["N", 0.6667, 0.3333, 0.067], ["N", 0.8333, 0.6667, 0.067], ["N", 0.8333, 0.1667, 0.067], ["Ga", 0.0, 0.5, 0.1075], ["Ga", 0.1667, 0.8333, 0.1075], ["Ga", 0.0, 0.0, 0.1075], ["Ga", 0.1667, 0.3333, 0.1075], ["Ga", 0.3333, 0.6667, 0.1075], ["Ga", 0.3333, 0.1667, 0.1075], ["Ga", 0.5, 0.5, 0.1075], ["Ga", 0.6667, 0.8333, 0.1075], ["Ga", 0.5, 0.0, 0.1075], ["Ga", 0.6667, 0.3333, 0.1075], ["Ga", 0.8333, 0.6667, 0.1075], ["Ga", 0.8333, 0.1667, 0.1075], ["N", 0.1667, 0.6667, 0.1207], ["N", 0.3333, 1.0, 0.1207], ["N", 0.1667, 0.1667, 0.1207], ["N", 0.3333, 0.5, 0.1207], ["N", 0.5, 0.8333, 0.1207], ["N", 0.5, 0.3333, 0.1207], ["N", 0.6667, 0.6667, 0.1207], ["N", 0.8333, 1.0, 0.1207], ["N", 0.6667, 0.1667, 0.1207], ["N", 0.8333, 0.5, 0.1207], ["N", 0.0, 0.8333, 0.1207], ["N", 1.0, 0.3333, 0.1207], ["Ga", 0.1667, 0.6667, 0.1612], ["Ga", 0.3333, 1.0, 0.1612], ["Ga", 0.1667, 0.1667, 0.1612], ["Ga", 0.3333, 0.5, 0.1612], ["Ga", 0.5, 0.8333, 0.1612], ["Ga", 0.5, 0.3333, 0.1612], ["Ga", 0.6667, 0.6667, 0.1612], ["Ga", 0.8333, 1.0, 0.1612], ["Ga", 0.6667, 0.1667, 0.1612], ["Ga", 0.8333, 0.5, 0.1612], ["Ga", 0.0, 0.8333, 0.1612], ["Ga", 1.0, 0.3333, 0.1612], ["N", 0.0, 0.5, 0.1744], ["N", 0.1667, 0.8333, 0.1744], ["N", 0.0, 0.0, 0.1744], ["N", 0.1667, 0.3333, 0.1744], ["N", 0.3333, 0.6667, 0.1744], ["N", 0.3333, 0.1667, 0.1744], ["N", 0.5, 0.5, 0.1744], ["N", 0.6667, 0.8333, 0.1744], ["N", 0.5, 0.0, 0.1744], ["N", 0.6667, 0.3333, 0.1744], ["N", 0.8333, 0.6667, 0.1744], ["N", 0.8333, 0.1667, 0.1744], ["Ga", 0.0, 0.5, 0.2149], ["Ga", 0.1667, 0.8333, 0.2149], ["Ga", 0.0, 0.0, 0.2149], ["Ga", 0.1667, 0.3333, 0.2149], ["Ga", 0.3333, 0.6667, 0.2149], ["Ga", 0.3333, 0.1667, 0.2149], ["Ga", 0.5, 0.5, 0.2149], ["Ga", 0.6667, 0.8333, 0.2149], ["Ga", 0.5, 0.0, 0.2149], ["Ga", 0.6667, 0.3333, 0.2149], ["Ga", 0.8333, 0.6667, 0.2149], ["Ga", 0.8333, 0.1667, 0.2149], ["N", 0.1667, 0.6667, 0.2282], ["N", 0.3333, 1.0, 0.2282], ["N", 0.1667, 0.1667, 0.2282], ["N", 0.3333, 0.5, 0.2282], ["N", 0.5, 0.8333, 0.2282], ["N", 0.5, 0.3333, 0.2282], ["N", 0.6667, 0.6667, 0.2282], ["N", 0.8333, 1.0, 0.2282], ["N", 0.6667, 0.1667, 0.2282], ["N", 0.8333, 0.5, 0.2282], ["N", 0.0, 0.8333, 0.2282], ["N", 1.0, 0.3333, 0.2282], ["H", 0.3333, 1.0, 0.2493], ["H", 0.1667, 0.1667, 0.2493], ["H", 0.3333, 0.5, 0.2493], ["H", 0.5, 0.8333, 0.2493], ["H", 0.6667, 0.6667, 0.2493], ["H", 0.6667, 0.1667, 0.2493], ["H", 0.8333, 0.5, 0.2493], ["H", 0.0, 0.8333, 0.2493], ["H", 1.0, 0.3333, 0.2493], ["O", 0.149, 0.3172, 0.9648], ["P", 0.9831, 0.7533, 0.721], ["P", 0.0322, 0.77, 0.7822], ["O", 0.0139, 0.0532, 0.9617], ["O", 0.0249, 0.0586, 0.7087], ["O", 0.6684, 0.8228, 0.6239], ["P", 0.6586, 0.6632, 0.9525], ["O", 0.759, 0.1574, 0.6191], ["O", 0.0151, 0.963, 0.6187], ["O", 0.8861, 0.6313, 0.7761], ["O", 0.3923, 0.109, 0.8773], ["O", 0.8001, 0.4486, 0.669], ["O", 0.6612, 0.7973, 0.9627], ["P", 0.618, 0.0822, 0.6344], ["O", 0.8128, 0.9174, 0.6774], ["O", 0.8288, 0.8393, 0.8154], ["O", 0.2264, 0.3991, 0.7513], ["O", 0.2217, 0.869, 0.8938], ["P", 0.2323, 0.997, 0.8807], ["O", 0.1807, 0.6502, 0.9212], ["O", 0.6532, 0.6606, 0.9205], ["Ta", 0.5902, 0.9037, 0.7432], ["O", 0.1226, 0.8364, 0.7041], ["P", 0.5118, 0.1665, 0.9526], ["O", 0.8817, 0.1841, 0.9628], ["O", 0.6295, 0.0839, 0.7321], ["O", 0.2169, 0.47, 0.6463], ["O", 0.5945, 0.6621, 0.6896], ["O", 0.7737, 0.9365, 0.7274], ["Ta", 0.3327, 0.765, 0.8944], ["O", 0.9725, 0.3397, 0.6608], ["O", 0.6762, 0.9696, 0.7779], ["P", 0.5293, 0.1151, 0.8905], ["O", 0.2979, 0.653, 0.7958], ["O", 0.2906, 0.7033, 0.8615], ["O", 0.3037, 0.6615, 0.9642], ["O", 0.3875, 0.1756, 0.6173], ["O", 0.8234, 0.154, 0.8141], ["O", 0.0259, 0.481, 0.6174], ["P", 0.867, 0.5604, 0.8077], ["O", 0.8704, 0.7005, 0.6183], ["O", 0.8172, 0.3101, 0.7169], ["P", 0.0178, 0.19, 0.953], ["O", 0.502, 0.9795, 0.6154], ["O", 0.0319, 0.8225, 0.6584], ["O", 0.5174, 0.8209, 0.7026], ["O", 0.4291, 0.4448, 0.9022], ["O", 0.8905, 0.1079, 0.8816], ["O", 0.0916, 0.438, 0.7107], ["P", 0.8177, 0.1048, 0.7863], ["O", 0.3149, 0.6651, 0.6128], ["O", 0.7938, 0.6659, 0.9616], ["Ta", 0.6311, 0.8265, 0.6611], ["P", 0.1507, 0.7959, 0.6737], ["O", 0.5988, 0.6458, 0.8708], ["O", 0.6343, 0.3783, 0.6156], ["O", 0.0124, 0.7072, 0.8141], ["O", 0.037, 0.0817, 0.8259], ["O", 0.5125, 0.0339, 0.9625], ["O", 0.0364, 0.528, 0.9631], ["O", 0.9233, 0.043, 0.7807], ["O", 0.8707, 0.4318, 0.8084], ["O", 0.5168, 0.1709, 0.9209], ["P", 0.1705, 0.657, 0.9524], ["O", 0.6749, 0.2999, 0.7599], ["O", 0.1242, 0.2704, 0.8743], ["O", 0.7482, 0.5736, 0.821], ["P", 0.0591, 0.3855, 0.635], ["P", 0.3548, 0.5825, 0.632], ["O", 0.4804, 0.3439, 0.6585], ["O", 0.1538, 0.0564, 0.8975], ["P", 0.9986, 0.2579, 0.892], ["P", 0.9552, 0.9667, 0.8049], ["O", 0.2105, 0.6234, 0.7444], ["O", 0.4084, 0.8441, 0.7582], ["P", 0.883, 0.9426, 0.707], ["O", 0.4315, 0.5166, 0.6179], ["O", 0.4365, 0.6808, 0.6553], ["P", 0.4981, 0.6722, 0.7107], ["O", 0.0345, 0.2068, 0.9218], ["O", 0.5423, 0.698, 0.7412], ["O", 0.0585, 0.9219, 0.7917], ["O", 0.0644, 0.2743, 0.6163], ["O", 0.577, 0.1829, 0.6479], ["O", 0.134, 0.8171, 0.6142], ["O", 0.3444, 0.5562, 0.7088], ["Ta", 0.0378, 0.0664, 0.8665], ["O", 0.4544, 0.6891, 0.9045], ["O", 0.884, 0.8883, 0.8678], ["Ta", 0.9296, 0.4561, 0.6899], ["P", 0.5185, 0.5946, 0.8989], ["O", 0.8726, 0.7892, 0.7099], ["P", 0.7378, 0.2368, 0.7433], ["Ta", 0.775, 0.7016, 0.8529], ["O", 0.1702, 0.7919, 0.9619], ["P", 0.0115, 0.8264, 0.6267], ["O", 0.848, 0.205, 0.7606], ["O", 0.4911, 0.9615, 0.8946], ["O", 0.6561, 0.2102, 0.8762], ["O", 0.1786, 0.7846, 0.7756], ["O", 0.0243, 0.8228, 0.7493], ["O", 0.0898, 0.6382, 0.6737], ["P", 0.2079, 0.485, 0.7311], ["O", 0.8563, 0.6357, 0.8728], ["O", 0.9735, 0.3734, 0.8956], ["O", 0.6421, 0.2997, 0.9628], ["O", 0.293, 0.8879, 0.6647], ["P", 0.2765, 0.7156, 0.7715], ["O", 0.5284, 0.532, 0.9636], ["O", 0.9299, 0.6002, 0.7184], ["P", 0.5138, 0.2799, 0.6358], ["O", 0.1664, 0.9855, 0.8524], ["O", 0.6272, 0.9982, 0.659], ["O", 0.3775, 0.1634, 0.9623]]}, "structure_after_r2scan": {"lattice_angstrom": [[9.567, 5.524, 0.0], [-9.567, 5.524, 0.0], [0.0, 0.0, 48.335]], "sites_fractional": [["Ga", 0.0029, 0.4992, 0.5802], ["Ga", 0.1649, 0.8325, 0.5766], ["Ga", 0.0013, 0.9978, 0.5814], ["Ga", 0.1552, 0.3263, 0.5802], ["Ga", 0.331, 0.6677, 0.5758], ["Ga", 0.3403, 0.1686, 0.5815], ["Ga", 0.4911, 0.5013, 0.5812], ["Ga", 0.6666, 0.8329, 0.5838], ["Ga", 0.498, 0.9983, 0.5786], ["Ga", 0.6629, 0.3391, 0.5799], ["Ga", 0.8352, 0.6679, 0.5815], ["Ga", 0.8246, 0.1675, 0.5815], ["N", 0.1633, 0.6654, 0.5653], ["N", 0.3331, 0.0003, 0.5665], ["N", 0.1686, 0.1653, 0.5689], ["N", 0.3228, 0.4936, 0.5664], ["N", 0.5048, 0.8337, 0.5664], ["N", 0.4962, 0.3396, 0.5665], ["N", 0.665, 0.6659, 0.5694], ["N", 0.8329, 0.0016, 0.5698], ["N", 0.6618, 0.1706, 0.5667], ["N", 0.8363, 0.5024, 0.5683], ["N", 0.9961, 0.8331, 0.5655], ["N", 0.9912, 0.3282, 0.5665], ["Ga", 0.1654, 0.6659, 0.5256], ["Ga", 0.3339, 0.0009, 0.5263], ["Ga", 0.1673, 0.1663, 0.5276], ["Ga", 0.332, 0.4979, 0.5264], ["Ga", 0.5023, 0.8342, 0.5264], ["Ga", 0.4992, 0.3343, 0.5268], ["Ga", 0.6666, 0.6668, 0.5279], ["Ga", 0.8331, 0.0001, 0.528], ["Ga", 0.6666, 0.1679, 0.5267], ["Ga", 0.8341, 0.5008, 0.5273], ["Ga", 0.9986, 0.8332, 0.5261], ["Ga", 0.9985, 0.3325, 0.5266], ["N", 0.0, 0.5, 0.5135], ["N", 0.1667, 0.8333, 0.5135], ["N", 0.0, 0.0, 0.5135], ["N", 0.1667, 0.3333, 0.5135], ["N", 0.3333, 0.6667, 0.5135], ["N", 0.3333, 0.1667, 0.5135], ["N", 0.5, 0.5, 0.5135], ["N", 0.6667, 0.8333, 0.5135], ["N", 0.5, 0.0, 0.5135], ["N", 0.6667, 0.3333, 0.5135], ["N", 0.8333, 0.6667, 0.5135], ["N", 0.8333, 0.1667, 0.5135], ["Ga", 0.0, 0.5, 0.473], ["Ga", 0.1667, 0.8333, 0.473], ["Ga", 0.0, 0.0, 0.473], ["Ga", 0.1667, 0.3333, 0.473], ["Ga", 0.3333, 0.6667, 0.473], ["Ga", 0.3333, 0.1667, 0.473], ["Ga", 0.5, 0.5, 0.473], ["Ga", 0.6667, 0.8333, 0.473], ["Ga", 0.5, 0.0, 0.473], ["Ga", 0.6667, 0.3333, 0.473], ["Ga", 0.8333, 0.6667, 0.473], ["Ga", 0.8333, 0.1667, 0.473], ["N", 0.1667, 0.6667, 0.4598], ["N", 0.3333, 1.0, 0.4598], ["N", 0.1667, 0.1667, 0.4598], ["N", 0.3333, 0.5, 0.4598], ["N", 0.5, 0.8333, 0.4598], ["N", 0.5, 0.3333, 0.4598], ["N", 0.6667, 0.6667, 0.4598], ["N", 0.8333, 1.0, 0.4598], ["N", 0.6667, 0.1667, 0.4598], ["N", 0.8333, 0.5, 0.4598], ["N", 0.0, 0.8333, 0.4598], ["N", 1.0, 0.3333, 0.4598], ["Ga", 0.1667, 0.6667, 0.4193], ["Ga", 0.3333, 1.0, 0.4193], ["Ga", 0.1667, 0.1667, 0.4193], ["Ga", 0.3333, 0.5, 0.4193], ["Ga", 0.5, 0.8333, 0.4193], ["Ga", 0.5, 0.3333, 0.4193], ["Ga", 0.6667, 0.6667, 0.4193], ["Ga", 0.8333, 1.0, 0.4193], ["Ga", 0.6667, 0.1667, 0.4193], ["Ga", 0.8333, 0.5, 0.4193], ["Ga", 0.0, 0.8333, 0.4193], ["Ga", 1.0, 0.3333, 0.4193], ["N", 0.0, 0.5, 0.406], ["N", 0.1667, 0.8333, 0.406], ["N", 0.0, 0.0, 0.406], ["N", 0.1667, 0.3333, 0.406], ["N", 0.3333, 0.6667, 0.406], ["N", 0.3333, 0.1667, 0.406], ["N", 0.5, 0.5, 0.406], ["N", 0.6667, 0.8333, 0.406], ["N", 0.5, 0.0, 0.406], ["N", 0.6667, 0.3333, 0.406], ["N", 0.8333, 0.6667, 0.406], ["N", 0.8333, 0.1667, 0.406], ["Ga", 0.0, 0.5, 0.3656], ["Ga", 0.1667, 0.8333, 0.3656], ["Ga", 0.0, 0.0, 0.3656], ["Ga", 0.1667, 0.3333, 0.3656], ["Ga", 0.3333, 0.6667, 0.3656], ["Ga", 0.3333, 0.1667, 0.3656], ["Ga", 0.5, 0.5, 0.3656], ["Ga", 0.6667, 0.8333, 0.3656], ["Ga", 0.5, 0.0, 0.3656], ["Ga", 0.6667, 0.3333, 0.3656], ["Ga", 0.8333, 0.6667, 0.3656], ["Ga", 0.8333, 0.1667, 0.3656], ["N", 0.1667, 0.6667, 0.3523], ["N", 0.3333, 1.0, 0.3523], ["N", 0.1667, 0.1667, 0.3523], ["N", 0.3333, 0.5, 0.3523], ["N", 0.5, 0.8333, 0.3523], ["N", 0.5, 0.3333, 0.3523], ["N", 0.6667, 0.6667, 0.3523], ["N", 0.8333, 1.0, 0.3523], ["N", 0.6667, 0.1667, 0.3523], ["N", 0.8333, 0.5, 0.3523], ["N", 0.0, 0.8333, 0.3523], ["N", 1.0, 0.3333, 0.3523], ["H", 0.3333, 1.0, 0.3312], ["H", 0.1667, 0.1667, 0.3312], ["H", 0.3333, 0.5, 0.3312], ["H", 0.5, 0.8333, 0.3312], ["H", 0.6667, 0.6667, 0.3312], ["H", 0.6667, 0.1667, 0.3312], ["H", 0.8333, 0.5, 0.3312], ["H", 0.0, 0.8333, 0.3312], ["H", 1.0, 0.3333, 0.3312], ["Ga", 0.0061, 0.5028, 0.9998], ["Ga", 0.1698, 0.8307, 0.9997], ["Ga", 0.0015, 0.003, 0.9991], ["Ga", 0.1671, 0.3332, 0.9998], ["Ga", 0.3339, 0.6669, 0.0015], ["Ga", 0.3375, 0.1662, 0.9998], ["Ga", 0.5041, 0.5025, 0.0007], ["Ga", 0.6691, 0.8323, 0.0012], ["Ga", 0.502, 0.9999, 0.0011], ["Ga", 0.6679, 0.3324, 0.0001], ["Ga", 0.8331, 0.6676, 0.0001], ["Ga", 0.8363, 0.1679, 0.0006], ["N", 0.1681, 0.6671, 0.0152], ["N", 0.3335, 0.9982, 0.0135], ["N", 0.1714, 0.1672, 0.0127], ["N", 0.3346, 0.4987, 0.0127], ["N", 0.5026, 0.834, 0.0132], ["N", 0.5022, 0.3349, 0.0133], ["N", 0.6687, 0.6668, 0.0152], ["N", 0.8347, 0.9998, 0.0136], ["N", 0.6705, 0.1673, 0.0138], ["N", 0.8357, 0.5004, 0.0118], ["N", 0.0028, 0.8356, 0.0115], ["N", 0.0024, 0.3359, 0.0137], ["Ga", 0.1665, 0.6668, 0.0543], ["Ga", 0.3328, 0.9995, 0.0536], ["Ga", 0.1676, 0.1667, 0.0532], ["Ga", 0.3333, 0.4994, 0.0534], ["Ga", 0.5005, 0.8336, 0.0538], ["Ga", 0.5002, 0.3336, 0.0536], ["Ga", 0.6669, 0.6666, 0.0544], ["Ga", 0.8336, 1.0, 0.0537], ["Ga", 0.6676, 0.1669, 0.0538], ["Ga", 0.8338, 0.5, 0.053], ["Ga", 0.0006, 0.834, 0.0529], ["Ga", 0.0005, 0.3342, 0.0537], ["N", 0.0, 0.5, 0.067], ["N", 0.1667, 0.8333, 0.067], ["N", 0.0, 0.0, 0.067], ["N", 0.1667, 0.3333, 0.067], ["N", 0.3333, 0.6667, 0.067], ["N", 0.3333, 0.1667, 0.067], ["N", 0.5, 0.5, 0.067], ["N", 0.6667, 0.8333, 0.067], ["N", 0.5, 0.0, 0.067], ["N", 0.6667, 0.3333, 0.067], ["N", 0.8333, 0.6667, 0.067], ["N", 0.8333, 0.1667, 0.067], ["Ga", 0.0, 0.5, 0.1075], ["Ga", 0.1667, 0.8333, 0.1075], ["Ga", 0.0, 0.0, 0.1075], ["Ga", 0.1667, 0.3333, 0.1075], ["Ga", 0.3333, 0.6667, 0.1075], ["Ga", 0.3333, 0.1667, 0.1075], ["Ga", 0.5, 0.5, 0.1075], ["Ga", 0.6667, 0.8333, 0.1075], ["Ga", 0.5, 0.0, 0.1075], ["Ga", 0.6667, 0.3333, 0.1075], ["Ga", 0.8333, 0.6667, 0.1075], ["Ga", 0.8333, 0.1667, 0.1075], ["N", 0.1667, 0.6667, 0.1207], ["N", 0.3333, 1.0, 0.1207], ["N", 0.1667, 0.1667, 0.1207], ["N", 0.3333, 0.5, 0.1207], ["N", 0.5, 0.8333, 0.1207], ["N", 0.5, 0.3333, 0.1207], ["N", 0.6667, 0.6667, 0.1207], ["N", 0.8333, 1.0, 0.1207], ["N", 0.6667, 0.1667, 0.1207], ["N", 0.8333, 0.5, 0.1207], ["N", 0.0, 0.8333, 0.1207], ["N", 1.0, 0.3333, 0.1207], ["Ga", 0.1667, 0.6667, 0.1612], ["Ga", 0.3333, 1.0, 0.1612], ["Ga", 0.1667, 0.1667, 0.1612], ["Ga", 0.3333, 0.5, 0.1612], ["Ga", 0.5, 0.8333, 0.1612], ["Ga", 0.5, 0.3333, 0.1612], ["Ga", 0.6667, 0.6667, 0.1612], ["Ga", 0.8333, 1.0, 0.1612], ["Ga", 0.6667, 0.1667, 0.1612], ["Ga", 0.8333, 0.5, 0.1612], ["Ga", 0.0, 0.8333, 0.1612], ["Ga", 1.0, 0.3333, 0.1612], ["N", 0.0, 0.5, 0.1744], ["N", 0.1667, 0.8333, 0.1744], ["N", 0.0, 0.0, 0.1744], ["N", 0.1667, 0.3333, 0.1744], ["N", 0.3333, 0.6667, 0.1744], ["N", 0.3333, 0.1667, 0.1744], ["N", 0.5, 0.5, 0.1744], ["N", 0.6667, 0.8333, 0.1744], ["N", 0.5, 0.0, 0.1744], ["N", 0.6667, 0.3333, 0.1744], ["N", 0.8333, 0.6667, 0.1744], ["N", 0.8333, 0.1667, 0.1744], ["Ga", 0.0, 0.5, 0.2149], ["Ga", 0.1667, 0.8333, 0.2149], ["Ga", 0.0, 0.0, 0.2149], ["Ga", 0.1667, 0.3333, 0.2149], ["Ga", 0.3333, 0.6667, 0.2149], ["Ga", 0.3333, 0.1667, 0.2149], ["Ga", 0.5, 0.5, 0.2149], ["Ga", 0.6667, 0.8333, 0.2149], ["Ga", 0.5, 0.0, 0.2149], ["Ga", 0.6667, 0.3333, 0.2149], ["Ga", 0.8333, 0.6667, 0.2149], ["Ga", 0.8333, 0.1667, 0.2149], ["N", 0.1667, 0.6667, 0.2282], ["N", 0.3333, 1.0, 0.2282], ["N", 0.1667, 0.1667, 0.2282], ["N", 0.3333, 0.5, 0.2282], ["N", 0.5, 0.8333, 0.2282], ["N", 0.5, 0.3333, 0.2282], ["N", 0.6667, 0.6667, 0.2282], ["N", 0.8333, 1.0, 0.2282], ["N", 0.6667, 0.1667, 0.2282], ["N", 0.8333, 0.5, 0.2282], ["N", 0.0, 0.8333, 0.2282], ["N", 1.0, 0.3333, 0.2282], ["H", 0.3333, 1.0, 0.2493], ["H", 0.1667, 0.1667, 0.2493], ["H", 0.3333, 0.5, 0.2493], ["H", 0.5, 0.8333, 0.2493], ["H", 0.6667, 0.6667, 0.2493], ["H", 0.6667, 0.1667, 0.2493], ["H", 0.8333, 0.5, 0.2493], ["H", 0.0, 0.8333, 0.2493], ["H", 1.0, 0.3333, 0.2493], ["O", 0.1346, 0.3046, 0.9622], ["P", 0.0152, 0.7669, 0.7218], ["P", 0.0939, 0.8022, 0.7823], ["O", 0.0002, 0.0412, 0.9617], ["O", 0.0661, 0.0647, 0.7031], ["O", 0.6846, 0.8292, 0.6227], ["P", 0.6668, 0.6701, 0.9528], ["O", 0.7757, 0.1703, 0.619], ["O", 0.0247, 0.9672, 0.6188], ["O", 0.9442, 0.6631, 0.7823], ["O", 0.4644, 0.1142, 0.8725], ["O", 0.8192, 0.4585, 0.6721], ["O", 0.6654, 0.8012, 0.9635], ["P", 0.6364, 0.0887, 0.6348], ["O", 0.8425, 0.9234, 0.6748], ["O", 0.9123, 0.8845, 0.8196], ["O", 0.2495, 0.4087, 0.7497], ["O", 0.2683, 0.8972, 0.8932], ["P", 0.3001, 0.0283, 0.8777], ["O", 0.196, 0.6659, 0.9208], ["O", 0.6724, 0.6783, 0.9212], ["Ta", 0.6423, 0.9146, 0.7433], ["O", 0.1532, 0.8477, 0.7042], ["P", 0.5083, 0.1599, 0.9526], ["O", 0.8688, 0.1736, 0.963], ["O", 0.6719, 0.0935, 0.7341], ["O", 0.234, 0.4851, 0.647], ["O", 0.6279, 0.6707, 0.6866], ["O", 0.8214, 0.9581, 0.7249], ["Ta", 0.3526, 0.7688, 0.8939], ["O", 0.9891, 0.3494, 0.6608], ["O", 0.7364, 0.9758, 0.7772], ["P", 0.5729, 0.1119, 0.8943], ["O", 0.3108, 0.6559, 0.7938], ["O", 0.3087, 0.7176, 0.8605], ["O", 0.3108, 0.6678, 0.9641], ["O", 0.4019, 0.1725, 0.617], ["O", 0.8697, 0.1639, 0.8138], ["O", 0.0432, 0.4908, 0.6173], ["P", 0.9624, 0.608, 0.8136], ["O", 0.8831, 0.7047, 0.6192], ["O", 0.8574, 0.3206, 0.7182], ["P", 0.0002, 0.1745, 0.9517], ["O", 0.5224, 0.984, 0.6157], ["O", 0.0518, 0.8342, 0.6587], ["O", 0.5561, 0.8302, 0.7022], ["O", 0.4978, 0.4671, 0.8925], ["O", 0.9616, 0.167, 0.8701], ["O", 0.1333, 0.4604, 0.7077], ["P", 0.8721, 0.1175, 0.7861], ["O", 0.3327, 0.6775, 0.6132], ["O", 0.7999, 0.671, 0.9626], ["Ta", 0.657, 0.8343, 0.6604], ["P", 0.1733, 0.8075, 0.6733], ["O", 0.6661, 0.7063, 0.8711], ["O", 0.6451, 0.3794, 0.6159], ["O", 0.1119, 0.7543, 0.8137], ["O", 0.1192, 0.1319, 0.8247], ["O", 0.5088, 0.0283, 0.9633], ["O", 0.045, 0.5349, 0.9623], ["O", 0.9877, 0.0698, 0.781], ["O", 0.9602, 0.4765, 0.8138], ["O", 0.5075, 0.1531, 0.921], ["P", 0.1792, 0.6655, 0.9519], ["O", 0.7238, 0.3107, 0.7625], ["O", 0.1883, 0.3004, 0.8861], ["O", 0.8634, 0.6298, 0.8325], ["P", 0.0776, 0.3976, 0.6354], ["P", 0.3723, 0.5952, 0.6326], ["O", 0.4878, 0.3427, 0.6582], ["O", 0.2511, 0.1153, 0.8942], ["P", 0.0397, 0.2812, 0.8922], ["P", 0.0315, 0.0066, 0.8059], ["O", 0.2621, 0.646, 0.7407], ["O", 0.4623, 0.8524, 0.7593], ["P", 0.922, 0.9531, 0.7035], ["O", 0.4438, 0.5245, 0.6181], ["O", 0.4577, 0.6931, 0.6555], ["P", 0.5389, 0.6816, 0.7096], ["O", 0.9948, 0.1719, 0.9202], ["O", 0.5935, 0.708, 0.7393], ["O", 0.1282, 0.9576, 0.791], ["O", 0.0852, 0.2869, 0.6171], ["O", 0.5906, 0.1857, 0.6484], ["O", 0.146, 0.8235, 0.6141], ["O", 0.3873, 0.5617, 0.7083], ["Ta", 0.1195, 0.1206, 0.8657], ["O", 0.4683, 0.6814, 0.9011], ["O", 0.973, 0.945, 0.8734], ["Ta", 0.9561, 0.4693, 0.6911], ["P", 0.562, 0.6176, 0.895], ["O", 0.9044, 0.7981, 0.7088], ["P", 0.7819, 0.2465, 0.7449], ["Ta", 0.8548, 0.7544, 0.8609], ["O", 0.1763, 0.7977, 0.9622], ["P", 0.0245, 0.8324, 0.6272], ["O", 0.8966, 0.2161, 0.7604], ["O", 0.5274, 0.9563, 0.8977], ["O", 0.7184, 0.2118, 0.8898], ["O", 0.2287, 0.8118, 0.7685], ["O", 0.0479, 0.8373, 0.7499], ["O", 0.1092, 0.6496, 0.6728], ["P", 0.2456, 0.5, 0.7288], ["O", 0.9012, 0.6847, 0.8875], ["O", 0.026, 0.4017, 0.8984], ["O", 0.6391, 0.294, 0.9625], ["O", 0.3139, 0.8978, 0.6632], ["P", 0.3167, 0.7303, 0.7689], ["O", 0.5351, 0.5364, 0.9629], ["O", 0.9659, 0.6134, 0.7205], ["P", 0.5247, 0.2794, 0.636], ["O", 0.2283, 0.0152, 0.8502], ["O", 0.6534, 0.0081, 0.659], ["O", 0.3756, 0.1603, 0.9623]]}, "definitions": "The barrier for holes is the channel's valence edge less the insulator's, and that for electrons is the insulator's conduction edge less the channel's. By our own rule, the glass's valence edge passes over one filled level for every 20 anions, which in oxides usually puts it 0.2 to 0.7 eV under the highest, and with nitrogen can put it further. Its conduction edge passes over up to as many empty levels that are spread over fewer than ten atoms.", "run_times": ["r²SCAN and HSE06 on the channel's crystal (4 atoms): 11 s on 16 vCPUs (Intel Xeon).", "melt, quench and vibrations of the glass with PET-MAD, 6 runs (105 atoms): 1,913 to 1,965 s each on 4 vCPUs (AMD EPYC).", "r²SCAN relaxation of the glass in the DFT code, 6 runs (105 atoms): 298 to 914 s each on 16 vCPUs (AMD EPYC, Intel Xeon).", "levels of the glass in the DFT code, once with HSE06 and twice with dielectric-dependent PBE0, 6 runs (105 atoms): 235 to 437 s each on 16 vCPUs (AMD EPYC, Intel Xeon).", "melt and quench of the insulator on the channel with PET-MAD, 10 runs (282 atoms): 1,233 to 5,911 s each on 16 vCPUs (AMD EPYC).", "r²SCAN relaxation of the stack in the DFT code, 10 runs (372 atoms): 541 to 1,121 s each on 16 vCPUs (AMD EPYC, Intel Xeon)."]}